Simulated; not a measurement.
{"formula": "CdP2", "space_group": "Pna2_1", "property": "quasiparticle band gap", "method": {"name": "G₀W₀ from r²SCAN, without phonons or spin–orbit coupling, but for the values that name the coupling", "program": "dft", "known_error": "In our tests on 44 semiconductors without heavy atoms, none an oxide, G₀W₀ from r²SCAN missed the measured band gap by 0.15 eV on average, and was more often too wide."}, "notes": ["For the gap with spin–orbit coupling, each band edge is moved as the coupling moves it in r²SCAN.", "The DFT code gives the quasiparticle levels, and our own scripts extrapolate them in plane waves and k-points and interpolate them onto a denser mesh of k-points.", "Coordinates of k are in the reciprocal axes of the conventional cell."], "structure": {"cell": {"a": 9.932, "b": 5.434, "c": 5.202}, "sites": [["Cd", "4a", 0.1521, 0.101, 0], ["P", "4a", 0.0065, 0.7259, 0.1488], ["P", "4a", 0.1201, 0.441, 0.3456]], "relaxed_in": "r²SCAN", "starting_structure": "a measured one from the Crystallography Open Database"}, "values": {"band_gap_eV": 2.16, "gap_type": "indirect", "valence_top_at": "near k = (0, 0, 0.22)", "conduction_bottom_at": "near k = (0.5, 0.1, 0.08)", "least_direct_gap_eV": 2.49, "least_direct_gap_at": "near k = (0, 0.13, 0)", "numerical_error_eV": 0.06, "quasiparticle_weight_at_valence_top": 0.77, "quasiparticle_weight_at_conduction_bottom": 0.78, "gap_between_the_same_states_in_r²SCAN_eV": 1.63, "gap_between_the_same_states_with_bare_exchange_eV": 6.9, "band_gap_with_spin_orbit_eV": 2.15, "least_direct_gap_with_spin_orbit_eV": 2.48}, "measured": ["Measured on CdP2 (phase not stated): band gap 2.02 eV.", "Measured on CdP2 (P43212): band gap 2.02 eV (single crystal, 293 K).", "Measured on CdP2 (P43212): band gap 2.06 eV (single crystal, 300 K)."], "ground_state": {"method": "r²SCAN", "program": "dft", "energy_above_hull_meV_per_atom": 0, "band_gap_eV": 1.63, "magnetic_order": "none"}, "notes_on_the_results": {"notes": ["On 18 k-points, with the screening and the empty bands cut off at 100 eV, G₀W₀'s gap is an unconverged 2.08 eV. Extrapolating the mesh, from 8 and 18 points, changes that by +0.01 eV. Extrapolating the basis, by runs with harder PAW files and cutoffs of up to 260 eV on a coarser mesh, and by a remainder that is fitted to higher cutoffs in small cells, changes it by +0.07 eV. An edge lies between the mesh's points, where the correction is interpolated. The numerical error is about ±0.06 eV, mostly from the basis.", "Spin–orbit coupling changes r²SCAN's gap by under 0.02 eV."]}, "run_times": {"this_property": ["G₀W₀@r²SCAN quasiparticle energies with their ground state, 5 runs (12 atoms): from 50 s (2 k-points, 698 bands, 100 eV screening cutoff) to 17 min (18 k-points, 698 bands, 100 eV screening cutoff) on 4 vCPUs (Intel Xeon), summing to 28 min.", "G₀W₀@r²SCAN quasiparticle energies with their ground state (12 atoms, 2 k-points, 2,733 bands, 260 eV screening cutoff): 7.9 min on 16 vCPUs (AMD EPYC).", "r²SCAN single point with band energies, 2 runs (12 atoms, 36 k-points): 7 s (bands at 4 k-points) and 17 s (bands at 7 k-points) on 4 vCPUs.", "r²SCAN+SOC single point with band energies (12 atoms, 36 k-points, with a search for the band edges): 5.7 min on 16 vCPUs (AMD EPYC).", "Together these used 5.5 vCPU-hours."]}}